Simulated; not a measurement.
{"formula": "BaOsO4Br", "space_group": "C2/m", "property": "Bader charges", "method": {"name": "r²SCAN+rVV10, with Bader's analysis of the density", "program": "our DFT code", "known_error": "In our tests on over 100 crystals, our DFT code's and VASP's mean charges of an element differed by 0.01 e in the median, and by about 0.3 e at most, in perchlorates, where our DFT code's match a calculation with all the electrons."}, "notes": ["Sites are numbered by element in the order of the structure's list, and are given only where an element's atoms differ by 0.05 e or more.", "A Bader charge is not an oxidation state: in a salt it's usually smaller, and in an alloy it also counts how the atoms share the space.", "Our own script averages the atoms' charges, and gives any maximum of the density on a bond between two like atoms of a non-metal or metalloid to those atoms.", "The values leave out spin–orbit coupling.", "The remaining notes are on the crystal's structure and ground state.", "r²SCAN+rVV10 can choose the wrong magnetic order, or give one to a crystal that really has none."], "caution": "The crystal's structure or ground state is in some doubt; see the notes after the results.", "structure": {"cell": {"a": 10.418, "b": 7.968, "c": 7.651, "beta": 101.11}, "sites": [["Ba", "4i", 0.2306, 0, 0.1491], ["Os", "4i", 0.3496, 0, 0.733], ["O", "4i", 0.2777, 0, 0.5105], ["O", "4i", 0.4846, 0, 0.2794], ["O", "8j", 0.1625, 0.3261, 0.1298], ["Br", "4i", 0.0576, 0, 0.7513]], "relaxed_in": "r²SCAN+rVV10", "starting_structure": "a calculated one from the Alexandria database"}, "values": {"mean_charges_e": {"Ba": 1.67, "Os": 2.6, "O": -0.89, "Br": -0.7}, "charges_of_unlike_sites_e": {"O1": -0.87, "O2": -0.85, "O3": -0.93}, "mean_basin_volumes_Å3": {"Ba": 25.2, "Os": 13.0, "O": 17.9, "Br": 40.8}}, "ground_state": {"method": "r²SCAN+rVV10", "program": "our DFT code", "energy_above_hull_meV_per_atom": 97, "magnetic_order": "antiferromagnetic"}, "notes_on_the_results": {"notes": ["The basins leave out 3% of the cell, where the density is under 0.001 electrons per bohr³.", "The remaining notes are on the crystal's structure and ground state.", "The crystal's relaxation moved far from the starting structure.", "In r²SCAN+rVV10, a gap as narrow as this crystal's is often half the real one, or less."]}, "run_times": {"this_property": ["Our DFT code, r²SCAN+rVV10 single point with Bader charges (28 atoms, 72 k-points, spin-polarised): 95 s on 16 vCPUs (Intel Xeon)."]}}